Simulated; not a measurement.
{"formula": "RhAu2Zn", "space_group": "P4/mmm", "property": "electric field gradients and quadrupole couplings", "method": {"name": "r²SCAN", "program": "dft", "known_error": "These runs use's own PAW data, which differ from the ground state's."}, "notes": ["The gradients are for atoms at rest. Vzz is the tensor's principal value of largest size. A coupling is the size of eQVzz/h, for the isotope's tabulated quadrupole moment Q (Stone, IAEA, INDC(NDS)-0833, 2021).", "Spin–orbit coupling is left out, which can move the gradients at and beside Au. In our tests it moved some heavy elements' by next to nothing, and Bi's in Bi₂Se₃ by over half."], "caution": "Some of these results are doubtful; see the notes after them.", "structure": {"cell": {"a": 3.914, "c": 4.058}, "sites": [["Rh", "1a", 0, 0, 0], ["Au", "2e", 0, 0.5, 0.5], ["Zn", "1c", 0.5, 0.5, 0]], "relaxed_in": "r²SCAN", "starting_structure": "a calculated one from the Alexandria database"}, "values": {"sites": {"Rh": {"Vzz_1e21_V_per_m2": -2.64, "asymmetry": 0.0}, "Au": {"Vzz_1e21_V_per_m2": 12.2, "asymmetry": 0.63, "Vzz_axis": "at right angles to c", "isotope": "197Au", "quadrupole_coupling_size_MHz": 162, "highest_NQR_line_MHz": 85.9}, "Zn": {"Vzz_1e21_V_per_m2": 2.6, "asymmetry": 0.0, "isotope": "67Zn", "quadrupole_coupling_size_MHz": 7.66, "highest_NQR_line_MHz": 2.3}}}, "ground_state": {"method": "r²SCAN", "program": "dft", "energy_above_hull_meV_per_atom": 74, "magnetic_order": "none"}, "notes_on_the_results": {"notes": ["By Löwdin's projections in the DFT code, Au's d orbitals hold 9.72 electrons, and dxy + dx²−y² − (dxz + dyz)/2 − dz² is −0.04, with z along the axis of Vzz. These counts move charge from anions to cations, so they compare only between sites with like neighbours, and to about 0.03 electron. A positive imbalance makes Vzz more positive, but uneven p orbitals, which aren't counted, often outweigh it.", "The gradient at Au is less sure than the known error says. Those of linear gold(I) were 11 to 38% too small, and those of square-planar gold(III) up to 1.9 mm/s off, most of all where the measured one is near zero.", "At Rh and Zn, a coarser mesh of k-points may change the gradient by up to a quarter, or by 0.04 × 10²¹ V/m² where it is small."]}, "run_times": {"this_property": ["r²SCAN single point with electric field gradients (4 atoms, 16,000 k-points): 2.0 min on 4 vCPUs (Intel Xeon).", "r²SCAN single point with electric field gradients on a coarser k-mesh as a check (4 atoms, 6,300 k-points): 42 s on 4 vCPUs (Intel Xeon).", "r²SCAN single point (4 atoms, 3,168 k-points): 13 s on 4 vCPUs (AMD EPYC).", "Together these used 12 vCPU-minutes."]}}